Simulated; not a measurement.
{"formula": "Ca4Pd2AgAu", "space_group": "R-3m", "property": "Bader charges", "method": {"name": "r²SCAN, with Bader's analysis of the density", "program": "our DFT code", "known_error": "In our tests on over 100 crystals, our DFT code's and VASP's mean charges of an element differed by 0.01 e in the median, and by about 0.3 e at most, in perchlorates, where our DFT code's match a calculation with all the electrons."}, "notes": ["A Bader charge is not an oxidation state: in a salt it's usually smaller, and in an alloy it also counts how the atoms share the space.", "Our own script averages the atoms' charges, and gives any maximum of the density on a bond between two like atoms of a non-metal or metalloid to those atoms.", "Electrons between the atoms, as in an electride, count as an atom's unless the density has a maximum there.", "The values leave out spin–orbit coupling."], "structure": {"cell": {"a": 5.064, "c": 24.746}, "sites": [["Ca", "6c", 0, 0, 0.1266], ["Ca", "6c", 0, 0, 0.3766], ["Pd", "6c", 0, 0, 0.2528], ["Ag", "3a", 0, 0, 0], ["Au", "3b", 0, 0, 0.5]], "relaxed_in": "r²SCAN", "starting_structure": "a calculated one from the Alexandria database"}, "values": {"mean_charges_e": {"Ca": 1.35, "Pd": -1.44, "Ag": -1.07, "Au": -1.45}, "mean_basin_volumes_Å3": {"Ca": 14.0, "Pd": 31.8, "Ag": 30.3, "Au": 33.3}}, "ground_state": {"method": "r²SCAN", "program": "our DFT code", "energy_above_hull_meV_per_atom": 31, "magnetic_order": "none"}, "run_times": {"this_property": ["Our DFT code, r²SCAN single point with Bader charges (8 atoms, 500 k-points): 20 s on 4 vCPUs (AMD EPYC)."]}}